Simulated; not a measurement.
{"formula": "K3Ta2AsS11", "space_group": "Cc", "property": "the gap in a hybrid made for molecules, with unscreened exchange at long range", "method": {"name": "a long-range corrected hybrid, starting from the crystal as relaxed in r²SCAN", "program": "dft", "settings": {"hybrid": "LC-wPBE"}, "run_in": "LC-ωPBE", "as_run": ["The DFT code calculated the crystal as relaxed in r²SCAN, with no atom moved, in LC-ωPBE, which has no exact exchange at short range and 100% at long range, on PBE."], "in_general": "CAM-B3LYP (Yanai et al., 2004) and LC-ωPBE (Vydrov and Scuseria, 2006) lack a crystal's screening. Spin–orbit coupling and zero-point motion are left out. Allowing for those, in our tests CAM-B3LYP's gaps were 1 to 3 eV too wide in semiconductors and main-group oxides, and LC-ωPBE's 4 to 5, reaching 5 and 7 with partly filled d shells. CAM-B3LYP was within about 1 eV in alkali halides and alkaline-earth fluorides. The DFT code gives the levels and the moments. Our own scripts find the band edges, taking levels between the k-mesh's points from a like hybrid of shorter range."}, "notes": ["The DFT code calculated the crystal as relaxed in r²SCAN, with no atom moved, in LC-ωPBE, which has no exact exchange at short range and 100% at long range, on PBE."], "values": {"band_gap_by_LC-ωPBE_in_eV": 7.69}, "structure": {"cell": {"a": 14.444, "b": 12.679, "c": 9.607, "beta": 99.81}, "sites": [["K", "4a", 0, 0.0661, 0], ["K", "4a", 0.1236, 0.413, 0.7592], ["K", "4a", 0.2455, 0.0709, 0.6598], ["Ta", "4a", 0.1998, 0.23, 0.2801], ["Ta", "4a", 0.3892, 0.2914, 0.098], ["As", "4a", 0.4626, 0.1496, 0.8344], ["S", "4a", 0.0368, 0.1667, 0.6865], ["S", "4a", 0.0974, 0.3024, 0.0721], ["S", "4a", 0.1176, 0.3488, 0.4263], ["S", "4a", 0.1327, 0.0803, 0.3324], ["S", "4a", 0.2048, 0.2047, 0.0263], ["S", "4a", 0.3028, 0.4562, 0.0386], ["S", "4a", 0.3077, 0.4066, 0.2444], ["S", "4a", 0.3315, 0.2506, 0.4795], ["S", "4a", 0.3668, 0.1666, 0.3103], ["S", "4a", 0.4001, 0.3104, 0.844], ["S", "4a", 0.4066, 0.0993, 0.0324]], "relaxed_in": "r²SCAN", "starting_structure": "a measured one from the Crystallography Open Database"}, "notes_on_the_results": {"notes": ["Band gap (LC-ωPBE): 7.69 eV, indirect, from the zone-boundary point k = (1, 0, 0) to a point near k = (0.2, 0.8, −0.37). At their nearest, the two edges' k-points lie 0.26 Å⁻¹ apart. The least direct gap is 7.78 eV, at a point near k = (0.2, 0.8, −0.37). r²SCAN's own gap is 2.13 eV, from the zone-boundary point k = (1, 0, 0) to a point near k = (0.86, 0, −0.58), and its least direct gap is 2.21 eV. Here k is in the reciprocal axes of the conventional cell."]}, "run_times": {"this_calculation": ["LC-ωPBE single point (34 atoms, 12 k-points): 2.2 min on 32 vCPUs (AMD EPYC).", "The DFT code, double-range-separated hybrid single point with band energies (34 atoms, 12 k-points, bands at 6 k-points): 5.9 min on 32 vCPUs (AMD EPYC).", "Together these used 4.3 vCPU-hours."]}}